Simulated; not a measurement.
{"formula": "Ce3Pd3Bi4", "space_group": "I-43d", "property": "sound speeds, the Debye temperature, and rough estimates of the thermal conductivity", "method": {"name": "Christoffel's equation for sound, starting from the crystal as relaxed in LAK", "program": "VASP 6.6.1", "run_in": "LAK", "by_quantity": ["Debye temperature, longitudinal speed of sound, transverse speed of sound: LAK, from the elastic constants"], "in_general": "The elastic constants, from strained cells in the ground state's own method, give the speeds and the Debye temperature. Cahill's model gives the conductivity of a glass, and Slack's formula a rough one for the crystal, with no scattering calculated and the anharmonicity guessed from Poisson's ratio. In our test on 51 measured crystals, with r²SCAN's elastic constants, Slack's was typically off by a factor of 2.6, either way. The ground state's own program gives the stresses. Our own scripts fit the elastic constants to them, and apply the published formulas."}, "structure": {"cell": {"a": 10.243}, "sites": [["Ce", "12a", 0.375, 0, 0.25], ["Pd", "12b", 0.875, 0, 0.25], ["Bi", "16c", 0.0855, 0.0855, 0.0855]], "relaxed_in": "LAK", "starting_structure": "a calculated one from the Materials Project"}, "values": {"longitudinal_sound_speed_of_a_polycrystal_in_km/s": 3.26, "shear_sound_speed_of_a_polycrystal_in_km/s": 1.69, "Debye_mean_of_the_sound_speeds_in_km/s": 1.89, "highest_sound_speed_in_any_direction_in_km/s": 3.27, "lowest_sound_speed_in_any_direction_in_km/s": 1.66, "acoustic_impedance_of_a_polycrystal_in_MRayl": 31.7, "Debye_temperature_from_the_elastic_constants_in_K": 188, "least_lattice_thermal_conductivity_at_300_K_by_Cahill's_model_in_W/(m_K)": 0.4, "lattice_thermal_conductivity_at_300_K_by_Slack's_formula_in_W/(m_K)": 1.2}, "notes_on_the_results": {"notes": ["Sound, from the elastic constants by VASP's LAK: in a polycrystal 3.26 km/s lengthwise and 1.69 in shear, from a bulk modulus of 66.6 GPa, a shear modulus of 27.7 GPa and a density of 9.74 g/cm³. Its acoustic impedance is 31.7 MRayl.", "The three waves' speeds in km/s are 3.25, 1.70 and 1.70 along a. Over all directions they range from 1.66 to 3.27.", "Debye temperature: 188 K, from a mean speed of 1.89 km/s, which is over the single crystal's directions and weights the slowest waves most.", "Cahill's model gives 0.40 W/(m K) at 300 K for the conductivity that its lattice would have as a glass, which is roughly the least that it could have.", "Slack's formula gives 1.2 W/(m K) at 300 K, for 20 atoms in the primitive cell and a Grüneisen parameter of 1.89, which is only guessed from Poisson's ratio, 0.32. No scattering of phonons was calculated."]}, "run_times": {"this_calculation": ["The learned potential PET-OMat, finite-difference Hessian to precondition DFT's relaxation, 2 runs (20 atoms): 15 s each on 4 vCPUs (AMD EPYC).", "VASP, LAK relaxation in a fixed cell for the elastic constants, 2 runs (20 atoms, 7×7×7 k-mesh): 2.0 h (4 steps) and 2.1 h (3 steps) on 32 vCPUs.", "Together these used 129 vCPU-hours."]}}